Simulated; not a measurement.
{"formula": "YMnAu4", "space_group": "P4/mmm", "property": "magnetic ground state among collinear orders", "method": {"name": "r²SCAN", "program": "dft", "known_error": "On metals of V to Ni other than oxides and halides in our tests, it told rightly whether a magnet has a net moment or is an antiferromagnet in 82 of 96, made strong magnets' net moments 14% too large on average, and gave moments to 13 of 22 that have no magnetic order. Its competing phases and elements may have used any of our builds. Put on one zero, their energies agreed within 0.13 meV per atom in nine of ten, but about one magnetic run in fifty ended in another state."}, "notes": ["The moments are spins alone, and a site's is that within a sphere whose radius is about 0.4 of its atom's shortest bond.", "A label such as Au1 counts that element's sites, in the structure's order.", "The values with spin–orbit coupling rest on a further run, with no atom moved and the spins started along c. All the others leave it out.", "Plain r²SCAN's moments in the antiferromagnetic metals that we tested were about right where the measured ones are large, but 1 to 2 μB too high where those are about 2 μB or less. Plain r²SCAN also gives moments, small or large, to many metals that have no magnetic order."], "caution": "Some of these results are doubtful; see the notes after them.", "values": {"magnetic_order": "antiferromagnetic", "kind_of_order_is_decided_in_this_method": true, "net_moment_μB_per_formula_unit": 0.0, "site_moments_μB": {"Y": [0.05, -0.05, 0.0], "Mn": [4.27, -4.27], "Au1": [0.03, -0.03]}, "with_spin_orbit": {"sizes_of_spin_moments_μB": {"Mn": 4.26}}, "without_it_on_the_same_k_points": {"sizes_of_spin_moments_μB": {"Mn": 4.27}}, "list_of_orders": [{"order": "the ground state's order (spins opposed in none of the Mn–Mn pairs at 3.57 Å and half at 8.89 Å)", "energy_meV_per_magnetic_atom": -8.0}, {"order": "spins opposed in none of the Mn–Mn pairs at 3.57 Å and all at 8.89 Å", "energy_meV_per_magnetic_atom": -4.4}, {"order": "parallel spins", "energy_meV_per_magnetic_atom": 0}, {"order": "spins opposed in 1/4 of the Mn–Mn pairs at 3.57 Å and all at 8.89 Å", "energy_meV_per_magnetic_atom": 62}, {"order": "spins opposed in all of the Mn–Mn pairs at 3.57 Å and all at 8.89 Å", "energy_meV_per_magnetic_atom": 102}]}, "structure": {"cell": {"a": 3.581, "c": 8.868}, "sites": [["Y", "1a", 0, 0, 0], ["Mn", "1d", 0.5, 0.5, 0.5], ["Au", "2g", 0, 0, 0.3454], ["Au", "2h", 0.5, 0.5, 0.1813]], "relaxed_in": "r²SCAN", "starting_structure": "a calculated one from the Open Quantum Materials Database"}, "ground_state": {"method": "r²SCAN", "program": "dft", "energy_above_hull_meV_per_atom": 55}, "notes_on_the_results": {"notes": ["By their coarse meshes of k-points, the list's energies can be several meV off.", "Spins are parallel out to 8.01 Å, and opposed in half of the Mn–Mn pairs at 8.87 Å and in half at 9.56 Å. The spins form (001) layers 8.9 Å apart, two up and two down.", "This is the lowest state found from nine collinear starts. The list's distances and energies, per Mn, are from rougher runs with fewer k-points, on the structure relaxed from parallel spins. With the two compared states relaxed and with the full k-points, this state lies 9.8 meV per Mn below parallel spins. The list leaves out further states, from +79 up.", "In its magnetic order, a distortion shifts atoms by up to 0.01 Å, which is averaged out in the structure that is given."]}}